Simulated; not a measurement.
{"formula": "RbZnBe3F9", "space_group": "P-6c2", "property": "point defect", "of": {"defect": "Li on Zn's site"}, "method": {"name": "r²SCAN supercell at one k-point, searched from several starting structures in PBEsol, corrected for its size, and set against HSE06's band edges", "program": "VASP 6.6.1, with our DFT code for the band edges and the permittivity, and pydefect 0.10.1 for the correction", "known_error": "Twenty-four acceptors' levels were 0.26 eV from measured ones on average, and mostly too deep; formation energies were 0.5 eV off for Schottky and Frenkel pairs, nearly all in halides, and a like calculation of neutral oxygen vacancies was 0.8 eV off."}, "notes": ["Charges from +1 to −1 were calculated, in a supercell of 84 atoms whose images lie 9.7 Å apart. There, at one mean-value k-point, away from Γ, VASP relaxed eight defect structures with PBEsol, and then, with r²SCAN, the best at each charge that the defect held. A relaxation stops, often at its first step in the second functional, once it is predicted to gain under 4 meV more in the first or 8 meV in the second, and that gain is counted. One that runs out of steps may have up to 50 meV left. The size correction (after Kumagai and Oba) uses a static permittivity of 4.3 to 5.1 by axis.", "Only the nearest neighbours are listed, so longer bonds may be left out.", "The remaining notes are on the crystal's structure and ground state.", "The gap of a halide in r²SCAN is typically 25 to 35% too narrow, by our tests."], "caution": "Some of these results are doubtful; see the notes after them.", "values": {"stable_charges": null, "transition_levels": null, "formation_energy_with_fermi_level_at_valence_band_top_eV": null, "formation_energy_with_fermi_level_in_mid_gap_eV": null}, "structure": {"cell": {"a": 6.675, "c": 9.674}, "sites": [["Rb", "2a", 0, 0, 0], ["Zn", "2c", "1/3", "2/3", 0], ["Be", "6k", 0.4561, 0.0559, 0.25], ["F", "6k", 0.4249, 0.2766, 0.25], ["F", "12l", 0.0817, 0.4213, 0.1192]], "relaxed_in": "r²SCAN", "starting_structure": "a calculated one from the Materials Project"}, "ground_state": {"method": "r²SCAN", "program": "our DFT code", "energy_above_hull_meV_per_atom": 0, "magnetic_order": "none"}, "notes_on_the_results": {"notes": ["The band edges are HSE06's, by our DFT code, 8.8 eV apart. Aligned by the mean electrostatic potential, HSE06's valence-band top lies 1.43 eV below r²SCAN's, and its conduction-band bottom 0.39 eV above r²SCAN's, whose gap is 6.98 eV with the supercell's settings. Unless it is said below, a deep level stays put while those edges move, so its depth changes by that edge's shift.", "The defect's levels aren't settled, since at a charge of +1 a run didn't finish or didn't settle.", "The study goes on without counting those runs of the defect, so none of the numbers below is settled. As the Fermi level rises through the gap, the defect's charge goes from 0 to −1. (0/−1) lies 2.64 eV above the valence-band top and 6.17 eV below the conduction-band bottom: its hole traps itself on a pair of F that were 2.79 Å apart. That comes from the closed shell's own orbital, counted from the band edge, which avoids the self-interaction that spreads such a carrier. This level moves with that edge, so HSE06's shift is no part of its depth.", "At a charge of −1, it has 6 F at 2.02 Å, where Zn had 6 F at 2.02 Å. At a charge of 0 the defect has the trapped hole. It is shared by two F, which close from 2.79 to 2.01 Å and hold 47% of its orbital each.", "Formation energy, not settled: −0.72 eV with the Fermi level in mid-gap (1.05 eV at the valence-band top and −5.12 eV at the conduction-band bottom), under the conditions of growth that favour the defect most, with chemical potentials, counted from the elements at 0 K, of −5.38 eV for Li and −5.76 eV for Zn, in equilibrium with F₂ gas at 1000 K and 1 bar, solid BeF₂ from the Materials Project, solid RbBe₂F₅ from the Materials Project and solid RbLi₂Be₂F₇ from the Materials Project. Where the energy is below zero, the defect would form until it had moved the Fermi level.", "At a charge of 0 the defect can capture an electron from the conduction-band bottom, which frees 6.17 eV. Its luminescence isn't settled, since its levels aren't, so these numbers are only for information. The atoms then move, by 4.8 amu^½ Å in mass-weighted distance, and give 2.56 eV to phonons, so the emission peaks at 3.61 eV. Of that relaxation, 0.55 eV is the correction for the cell's size, mostly for the ions' polarisation beyond it. The motion and its forces are only those within the cell. By the forces that set off that motion, the phonons' mean energy is 77 meV, and so the Huang–Rhys factor is 33. That makes the band 1.04 eV wide at half its height in the cold, and 1.10 eV at 300 K. The two states' parabolas cross 1.3 eV up, which is the classical barrier to capture without light. Any error in HSE06's gap passes into these energies.", "At a charge of +1 at least one starting structure didn't settle, or rearranged the whole cell, and is left out."]}, "run_times": {"this_property": ["Our DFT code, r²SCAN single point (28 atoms, 48 k-points): 18 s on 4 vCPUs (Intel Xeon).", "Our DFT code, HSE06 single point with band energies (28 atoms, 18 k-points, bands at 1 k-point): 59 s on 16 vCPUs (Intel Xeon).", "Our DFT code, r²SCAN single point with band energies (28 atoms, 75 k-points, bands at 4 k-points): 26 s on 4 vCPUs (Intel Xeon).", "Our DFT code, r²SCAN DFPT Γ-point phonons, permittivity and Born charges with their ground state (28 atoms, 48 k-points, further k-points of its own for the field's response): 1.8 min on 16 vCPUs (Intel Xeon).", "pydefect, finite-size charge corrections, 14 runs: 2 to 4 s each on 4 vCPUs, summing to 44 s.", "Its runs, timed or not, include those on the perfect crystal, and any on an element, but not those behind its hull of competing phases."]}}